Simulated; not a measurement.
{"formula": "CoIr2Zn", "space_group": "R3m", "property": "optical response and colour of a metal", "method": {"name": "r²SCAN", "program": "dft", "known_error": "In our tests on 21 metals, its reflectance near 633 nm missed the measured one by 4 percentage points in the median, but by 19 to 28 in copper, TiN and AuAl₂, and in an earlier test by 38 in VN."}, "notes": ["The spectrum is that of independent particles, without local fields or spin–orbit coupling. The free electrons' damping isn't calculated, but taken as 0.1 eV. The transitions between bands are smeared by 0.1 eV, and their lifetimes, which would smooth peaks and dips, are left out.", "A reflectance is a flat surface's at normal incidence, and the colour is that of its mirror reflection in daylight. They and ε are means over polarisations. The film is free-standing and has that mean ε, and the sunlight is AM1.5G. The sphere is far smaller than the wavelength, and a value for a range is a mean over photon energy.", "These are the figures of the magnetic order that is given, and can change much with that order. The plasma energy and colour can be far off if the moments are false.", "The lowest plasmon is taken as the first energy at which ε₁ rises through zero with an ε₂ under 2, or under 5 if that zero is sharp. The strongest peak of energy loss can lie far higher. Over 8 eV ε₁ often grazes zero, so the plasmon can be many eV wide, and another zero could have counted. Its energy hasn't been tested against measurement.", "The remaining notes are on the crystal's structure and ground state.", "r²SCAN puts the magnetic metals Cr, Fe and Co too low in energy beside many of their compounds, so one that has been made can seem unstable, most of all where that element is among its competing phases.", "r²SCAN can give a metal moments that are too large, or that the real one lacks, and can choose the wrong order."], "structure": {"cell": {"a": 2.709, "c": 25.184}, "sites": [["Co", "3a", 0, 0, 0], ["Ir", "3a", 0, 0, 0.4146], ["Ir", "3a", 0, 0, 0.5852], ["Zn", "3a", 0, 0, 0.1667]], "relaxed_in": "r²SCAN", "starting_structure": "a calculated one from the Alexandria database"}, "values": {"unscreened_plasma_energy_of_free_electrons_eV": 6.11, "least_unscreened_plasma_energy_over_polarisations_eV": 4.58, "polarisation_of_plasmon_and_onset": "across c", "lowest_plasmon_eV": 22.67, "interband_onset_eV": null, "reflectance_percent": {"450 nm": 63, "550 nm": 65, "633 nm": 64, "650 nm": 65}, "permittivity_at_633_nm": {"ε1": -9.2, "ε2": 29}, "interband_ε2": {"0.5 eV": 67, "0.75 eV": 48, "1 eV": 46, "1.25 eV": 42, "1.5 eV": 40, "2 eV": 28, "3 eV": 14, "5 eV": 7.0}, "plasmonic_quality_−ε1/ε2_at_633_nm": 0.32, "colour_CIELAB": {"L*": 84, "a*": -1, "b*": 2, "C*": 2}, "sunlight_absorbed_by_an_opaque_piece_percent": 31, "daylight_through_a_10_nm_film_percent": 15, "width_of_hyperbolic_range_eV": 0.0, "absorption_of_a_small_sphere_in_water_um2_per_um3": {"400 to 700 nm": 12, "700 to 1350 nm": 3.6}, "mean_interband_ε2_from_800_to_2500_nm": 47}, "ground_state": {"method": "r²SCAN", "program": "dft", "energy_above_hull_meV_per_atom": 36, "magnetic_order": "ferromagnetic"}, "notes_on_the_results": {"notes": ["The free electrons' plasma energy is 6.11 eV (6.7 across c and 4.6 along c). The plasmon is given for light polarised across c, where the crystal conducts best. That polarisation's ε₁ first rises through zero at 5.96 eV, but with an ε₂ of 5.9 that is too damped to count as a plasmon. The lowest zero that is sharp, or has little loss, is the plasmon at 22.67 eV.", "For light polarised across c, the ε₂ of the transitions between bands is already over 1 at 0.3 eV, the lowest energy that is looked at, so no onset is given. A clear window, in which it stays under 1 just above the plasmon, is looked for only where the plasmon lies under 5 eV.", "At 633 nm, by axis, ε is −4.4 + 24i across c and −19 + 39i along c. Depending on the polarisation, it reflects 60% across c and 73% along c, a contrast of 13 points.", "The absorption of a small sphere of it in water has no strong, clear peak between 0.5 and 5 eV, but rises to 76 μm² per μm³ by 5 eV. The sphere's plasmon needs ε₁ near −3.5 and a small ε₂.", "From 5.97 eV to 6.81 eV, ε₁ is negative for one polarisation and positive for another, and that is the widest of several such stretches. But to count as hyperbolic it has to be larger in size than ε₂ in both, and no such range is 0.05 eV wide. Within that stretch it comes nearest at 6.26 eV, where ε is 0.48 + 6.7i across c and −0.42 + 5.5i along c."]}, "run_times": {"this_property": ["r²SCAN single point with independent-particle optics (4 atoms, 4,563 k-points, 69 bands, k·p interpolation between the k-points, spin-polarised): 92 s on 16 vCPUs (AMD EPYC)."]}}